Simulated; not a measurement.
{"material": "amorphous SiO₂/largely crystalline HfO₂ with an oxide layer of 75% Ba and 25% Cs", "family": "dipole layers between amorphous silica and largely crystalline hafnia", "design": {"dopant": "Ba", "codopant": "Cs", "share": 25}, "added_cations_1e14_per_cm2": {"Ba": 5.44, "Cs": 1.81}, "method": "Learned potentials made this structure. NEP89 quenched the two films, and PET-MAD relaxed them, and then, with every mass set to 25 u, melted the middle of the stack at 5000 K, held it at 3200 K for 4.5 ps, cooled it to 1400 K in 9 ps and then to 100 K, and relaxed it. r²SCAN at 500 eV (PAW, Γ point, dipole correction) then relaxed it for up to 12 steps, towards 0.12 eV/Å. Atoms tagged 0 stayed where the potentials put them, and those tagged 2 moved as one body. The undoped stacks' and crystalline oxides' values were calculated beforehand in the DFT code, with the same PAW files. A threshold shift is the vacuum step of a blank, which is the same stack with a layer of HfO₂, less this stack's.", "check_against_measurements": "This method missed its check: for six elements, differences between mean shifts were 0.32 V off, where 0.25 was allowed and predicting no change gives 0.44. That supports a large change's direction, and not its size. The other quantities are unchecked. No measured shift was compared for Ba. No measured shift was compared for Cs.", "limits": "There is no silicon channel, gate metal or fixed charge, and the layer was put at the interface by hand. The potentials have no explicit long-range electrostatics. PET-MAD's energies favour large dipoles more than r²SCAN's do, so it probably exaggerates differences between layers. The slab's free faces can set its gap. The melt's height is fixed by an assumed volume for each oxide, which the added thickness mostly repeats.", "note": "This is one small glass. Its step scatters from glass to glass by 0.6 to 1.2 V, depending on the layer, so only the mean of many is a prediction. A state's shares are as the DFT code divides it among the atoms, and another division would give other shares.", "zero_of_the_shifts": "The blank only adds HfO₂ to HfO₂, which should shift nothing, yet its vacuum step lies 0.26 ± 0.05 V from that of the stack with no layer, for an unknown cause. So the zero of these shifts is unsure by about that much, and those from the blank were mostly more negative than the measured ones.", "threshold_shift_of_all_cells_V": {"mean": -1.542, "standard_error": 0.089, "cells": 127, "mean_from_the_stack_with_no_layer": -1.273}, "r2SCAN": {"vacuum_step_hafnia_less_silica_eV": -1.372, "slab_gap_eV": 3.592, "highest_filled_state_shares": {"Si": 0.03, "O": 0.93, "Hf": 0.0, "Ba": 0.02, "Cs": 0.02}, "lowest_empty_state_shares": {"Si": 0.0, "O": 0.39, "Hf": 0.61, "Ba": 0.0, "Cs": 0.0}, "threshold_shift_V": -0.423, "largest_force_left_eV_per_angstrom": 0.107, "dopants": {"Ba": {"effective_coordination_number": 5.21, "oxygen_bond_angstrom": 2.648, "share_of_its_oxygens_on_Si": 0.54, "share_of_its_oxygens_on_Hf": 0.5}, "Cs": {"effective_coordination_number": 8.01, "oxygen_bond_angstrom": 3.132, "share_of_its_oxygens_on_Si": 0.89, "share_of_its_oxygens_on_Hf": 0.11}}, "Si_O_Si_bridges": 43, "oxygens_on_one_Si": 10, "O_O_bonds": 0}, "structure_from_the_learned_potentials": {"cell_angstrom": [10.5, 10.5, 30.0], "elements": "Si O O Si O O Si O O O O O O O O O O O Si Si O Si O O O O Si Si O O Si O O Si Si O Si O Si Si O O O O Si Si O O O O O O O Si Si O O O Si Si Si O O Si O O O Si O O O Si O O O O Hf O O O O Hf O O O O Hf O O O O O O Hf O Hf O O Hf O O O O Hf Hf Hf Hf Hf O Hf Hf Hf Hf O Hf Hf Hf O Hf O O O O Hf O Hf O O O O O O O O O O Hf O O Hf O Hf O O O O O Ba Ba Cs Ba Ba O Ba O O Ba Cs O", "tags": "001001101000110110010000100110111011001001111000011011011100100101110101111211211112112222121222212212221121211121221122111221112212122211222112111111111111111", "positions_angstrom": [[9.808, 4.388, 6.039], [6.827, 3.411, 7.833], [9.247, 6.531, 12.372], [0.954, 9.727, 6.486], [6.502, 7.398, 5.49], [4.852, 6.972, 9.944], [2.93, 4.438, 9.062], [2.878, 5.903, 8.395], [8.683, 7.441, 9.77], [0.759, 0.532, 5.501], [5.803, 4.938, 6.042], [9.678, 7.114, 7.494], [6.856, 7.208, 11.46], [4.144, 1.584, 11.684], [9.866, 4.404, 7.654], [2.994, 8.426, 9.05], [10.012, 0.79, 11.767], [4.779, 7.23, 7.328], [6.358, 0.833, 6.474], [9.715, 10.036, 10.792], [8.28, 4.0, 5.645], [10.03, 7.358, 5.931], [0.396, 3.266, 5.546], [7.738, 0.859, 7.373], [6.184, 4.852, 10.156], [0.888, 8.255, 5.805], [6.811, 3.658, 6.236], [8.464, 7.437, 11.392], [2.798, 9.893, 11.239], [4.859, 0.7, 7.19], [0.123, 4.109, 9.071], [1.88, 7.332, 11.075], [4.881, 5.926, 12.43], [3.263, 0.778, 7.625], [5.866, 3.588, 9.182], [2.834, 4.775, 10.648], [3.914, 7.117, 8.671], [10.159, 9.804, 7.508], [5.778, 1.926, 11.732], [6.037, 6.415, 6.686], [4.265, 3.652, 8.652], [10.254, 3.133, 12.709], [6.073, 2.281, 10.113], [1.616, 3.637, 8.627], [5.665, 6.122, 11.098], [0.844, 1.93, 6.351], [7.196, 6.24, 7.844], [6.655, 10.052, 5.493], [10.175, 5.834, 5.364], [1.696, 1.94, 11.158], [0.363, 5.401, 10.051], [2.39, 1.992, 6.914], [0.562, 9.38, 10.146], [2.939, 0.975, 10.826], [7.415, 8.677, 5.888], [8.798, 9.038, 11.66], [10.009, 2.938, 10.037], [3.245, 0.939, 9.228], [9.21, 0.554, 8.02], [8.287, 7.394, 8.262], [0.118, 2.296, 11.433], [6.299, 2.237, 5.63], [8.869, 8.301, 5.243], [2.046, 8.734, 10.35], [10.222, 1.77, 7.551], [2.596, 2.024, 15.305], [6.62, 0.649, 12.174], [1.673, 3.18, 15.995], [7.6, 8.695, 7.53], [8.896, 0.208, 9.552], [2.43, 9.941, 7.154], [1.555, 5.745, 11.149], [6.45, 2.565, 20.328], [8.381, 0.273, 15.421], [6.172, 5.249, 21.133], [6.246, 8.96, 24.746], [6.105, 3.962, 18.787], [1.356, 8.278, 19.765], [2.748, 8.962, 24.747], [7.731, 5.196, 18.92], [9.842, 0.059, 21.122], [10.05, 9.317, 19.469], [0.099, 2.713, 15.863], [4.493, 6.557, 22.743], [2.001, 3.164, 17.642], [4.508, 5.384, 18.941], [4.491, 2.559, 24.319], [9.744, 6.521, 24.704], [0.995, 9.281, 22.934], [2.745, 3.708, 24.757], [8.21, 1.632, 18.393], [6.242, 1.266, 24.69], [4.352, 2.84, 18.969], [2.745, 10.396, 23.214], [0.987, 1.311, 22.734], [6.247, 10.397, 23.217], [4.491, 1.306, 22.734], [9.477, 7.505, 20.074], [9.746, 10.401, 23.22], [9.746, 8.964, 24.752], [9.744, 5.275, 21.162], [4.496, 9.279, 22.928], [7.995, 1.31, 22.738], [4.496, 7.813, 24.324], [0.96, 1.554, 20.708], [8.083, 1.332, 20.427], [0.992, 2.559, 24.324], [2.787, 4.205, 19.153], [6.24, 3.708, 24.747], [0.808, 6.467, 20.558], [7.985, 6.212, 20.58], [8.078, 10.483, 17.28], [7.998, 7.813, 24.325], [6.501, 7.623, 20.329], [6.243, 5.148, 23.223], [2.743, 5.148, 23.23], [4.657, 6.555, 20.597], [9.736, 9.399, 17.518], [0.995, 7.815, 24.329], [9.743, 1.268, 24.695], [1.935, 4.638, 15.417], [2.787, 0.251, 21.058], [4.489, 0.285, 19.101], [9.745, 5.151, 23.23], [7.998, 6.559, 22.742], [2.725, 9.661, 19.046], [6.308, 9.593, 17.47], [6.127, 0.152, 21.069], [7.996, 4.033, 22.937], [7.999, 9.282, 22.932], [2.779, 5.652, 20.999], [2.745, 6.52, 24.7], [9.756, 2.52, 20.395], [2.741, 1.266, 24.685], [0.994, 4.034, 22.942], [6.248, 6.517, 24.695], [5.985, 9.35, 19.449], [0.986, 0.368, 19.089], [4.49, 4.03, 22.932], [7.993, 2.562, 24.324], [9.742, 3.71, 24.756], [4.496, 1.607, 20.605], [2.517, 2.853, 20.639], [0.991, 6.562, 22.746], [8.012, 9.884, 19.508], [5.979, 3.115, 12.764], [2.727, 9.795, 17.15], [0.783, 0.126, 15.691], [4.583, 1.38, 16.719], [6.029, 8.712, 13.885], [3.56, 4.034, 13.352], [10.226, 5.224, 14.196], [6.335, 3.308, 17.05], [8.141, 2.076, 13.778], [1.092, 5.32, 19.016], [4.158, 8.263, 19.649], [9.681, 3.738, 18.035], [5.982, 9.733, 9.817], [1.474, 5.388, 12.666]]}, "structure_after_r2SCAN": {"cell_angstrom": [10.5, 10.5, 30.0], "elements": "Si O O Si O O Si O O O O O O O O O O O Si Si O Si O O O O Si Si O O Si O O Si Si O Si O Si Si O O O O Si Si O O O O O O O Si Si O O O Si Si Si O O Si O O O Si O O O Si O O O O Hf O O O O Hf O O O O Hf O O O O O O Hf O Hf O O Hf O O O O Hf Hf Hf Hf Hf O Hf Hf Hf Hf O Hf Hf Hf O Hf O O O O Hf O Hf O O O O O O O O O O Hf O O Hf O Hf O O O O O Ba Ba Cs Ba Ba O Ba O O Ba Cs O", "tags": "001001101000110110010000100110111011001001111000011011011100100101110101111211211112112222121222212212221121211121221122111221112212122211222112111111111111111", "positions_angstrom": [[9.808, 4.388, 6.039], [6.827, 3.411, 7.833], [9.301, 6.541, 12.398], [0.954, 9.727, 6.486], [6.502, 7.398, 5.49], [4.853, 6.933, 9.949], [2.926, 4.439, 9.07], [2.878, 5.903, 8.395], [8.644, 7.393, 9.785], [0.759, 0.532, 5.501], [5.803, 4.938, 6.042], [9.678, 7.114, 7.494], [6.847, 7.112, 11.515], [4.085, 1.61, 11.668], [9.866, 4.404, 7.654], [2.982, 8.409, 9.076], [9.986, 0.72, 11.737], [4.779, 7.23, 7.328], [6.358, 0.833, 6.474], [9.685, 9.974, 10.766], [8.28, 4.0, 5.645], [10.03, 7.358, 5.931], [0.396, 3.266, 5.546], [7.738, 0.859, 7.373], [6.198, 4.807, 10.157], [0.888, 8.255, 5.805], [6.811, 3.658, 6.236], [8.449, 7.392, 11.419], [2.729, 9.89, 11.248], [4.859, 0.7, 7.19], [0.118, 4.095, 9.078], [1.894, 7.301, 11.14], [4.834, 5.816, 12.414], [3.263, 0.778, 7.625], [5.86, 3.551, 9.182], [2.82, 4.755, 10.66], [3.914, 7.117, 8.671], [10.159, 9.804, 7.508], [5.748, 1.851, 11.726], [6.037, 6.415, 6.686], [4.265, 3.652, 8.652], [10.069, 3.035, 12.696], [6.048, 2.236, 10.112], [1.612, 3.636, 8.631], [5.651, 6.048, 11.098], [0.844, 1.93, 6.351], [7.196, 6.24, 7.844], [6.655, 10.052, 5.493], [10.175, 5.834, 5.364], [1.636, 1.935, 11.177], [0.358, 5.37, 10.088], [2.39, 1.992, 6.914], [0.52, 9.286, 10.133], [2.881, 0.974, 10.826], [7.415, 8.677, 5.888], [8.754, 9.006, 11.651], [9.985, 2.909, 10.015], [3.211, 0.932, 9.231], [9.21, 0.554, 8.02], [8.287, 7.394, 8.262], [0.038, 2.249, 11.424], [6.299, 2.237, 5.63], [8.869, 8.301, 5.243], [2.019, 8.691, 10.37], [10.222, 1.77, 7.551], [2.179, 1.138, 15.159], [6.468, 0.485, 12.121], [1.314, 2.346, 15.826], [7.6, 8.695, 7.53], [8.875, 0.166, 9.537], [2.43, 9.941, 7.154], [1.544, 5.706, 11.203], [5.997, 1.527, 20.335], [7.96, -0.448, 15.393], [5.727, 4.249, 21.096], [5.795, 7.932, 24.714], [5.671, 2.957, 18.788], [0.892, 7.271, 19.699], [2.297, 7.935, 24.716], [7.33, 4.149, 18.906], [9.402, -0.998, 21.081], [9.582, 8.308, 19.378], [-0.281, 1.933, 15.738], [4.042, 5.529, 22.712], [1.67, 2.288, 17.483], [4.086, 4.392, 18.909], [4.04, 1.532, 24.288], [9.293, 5.493, 24.673], [0.544, 8.254, 22.903], [2.294, 2.68, 24.726], [7.755, 0.696, 18.376], [5.791, 0.239, 24.659], [3.918, 1.848, 18.988], [2.294, 9.369, 23.182], [0.536, 0.284, 22.703], [5.796, 9.37, 23.186], [4.04, 0.279, 22.702], [9.025, 6.487, 19.973], [9.295, 9.374, 23.189], [9.295, 7.937, 24.721], [9.304, 4.285, 21.131], [4.045, 8.252, 22.897], [7.544, 0.283, 22.707], [4.045, 6.786, 24.292], [0.503, 0.511, 20.681], [7.64, 0.322, 20.405], [0.541, 1.532, 24.293], [2.36, 3.218, 19.111], [5.788, 2.68, 24.716], [0.362, 5.469, 20.517], [7.546, 5.21, 20.539], [7.634, 9.58, 17.205], [7.546, 6.786, 24.293], [6.063, 6.609, 20.219], [5.792, 4.12, 23.192], [2.292, 4.121, 23.198], [4.221, 5.563, 20.554], [9.263, 8.433, 17.416], [0.544, 6.788, 24.298], [9.292, 0.241, 24.663], [1.652, 3.812, 15.296], [2.327, -0.782, 21.022], [4.028, -0.71, 19.049], [9.294, 4.123, 23.199], [7.547, 5.532, 22.711], [2.272, 8.648, 18.995], [5.865, 8.685, 17.388], [5.656, -0.903, 21.033], [7.544, 3.006, 22.906], [7.548, 8.254, 22.9], [2.338, 4.642, 20.956], [2.294, 5.493, 24.669], [9.308, 1.495, 20.402], [2.29, 0.238, 24.654], [0.543, 3.007, 22.911], [5.797, 5.49, 24.663], [5.538, 8.359, 19.363], [0.529, -0.635, 19.029], [4.039, 3.003, 22.901], [7.542, 1.534, 24.293], [9.291, 2.683, 24.725], [4.048, 0.574, 20.578], [2.015, 1.834, 20.559], [0.54, 5.534, 22.715], [7.562, 8.915, 19.441], [6.02, 2.973, 12.814], [2.263, 8.834, 17.1], [0.378, -0.765, 15.614], [4.081, 0.476, 16.678], [5.498, 8.436, 13.785], [3.513, 3.85, 13.374], [10.106, 4.989, 14.195], [5.822, 2.389, 17.015], [8.086, 1.58, 13.831], [0.652, 4.336, 18.972], [3.717, 7.26, 19.589], [9.297, 2.748, 18.0], [5.954, 9.694, 9.768], [1.455, 5.318, 12.72]]}, "run_times": ["melt and quench of 2 cells with the learned potential PET-MAD, 64 runs (159 atoms): 1,975 to 6,452 s each on 4 vCPUs (AMD EPYC, Intel Xeon).", "r²SCAN relaxation, 127 runs (159 atoms): 155 to 1,009 s each on 16 vCPUs (AMD EPYC, Intel Xeon).", "HSE06 single point, 4 runs (159 atoms): 439 to 896 s each on 16 vCPUs (AMD EPYC, Intel Xeon).", "r²SCAN relaxation (159 atoms): 468 s on 16 vCPUs (AMD EPYC)."]}